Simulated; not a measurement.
{"title": "A matched pair for the selective deposition of Co: Co(CO)₃(NO), with SiMe₃(NMe₂) as the inhibitor, on Cu(111) and on SiOCH", "precursor": "Co(CO)₃(NO) [tricarbonyl(nitrosyl)cobalt]", "inhibitor": "SiMe₃(NMe₂) [(dimethylamino)trimethylsilane]", "co-reactant": "H₂ [hydrogen]", "series": ["Selective deposition: each precursor, after SiMe₃(NMe₂) [(dimethylamino)trimethylsilane], on two surfaces. The first is bare Cu(111), and the second is methylated amorphous SiO₂ (a model of SiOCH), with 2.8 Si–CH₃ and 1.4 OH per nm²"], "method": "Plane-wave PAW DFT, on periodic slabs. Learned potentials quenched any glass and proposed the poses and paths, and r²SCAN+rVV10 refined the lowest, so it gives the structures, bond lengths and charges. The other functionals' energies are single points on those structures, with hybrids only where the slab has a gap. A lower pose or path may exist, and only a few sorts of first reaction were searched. On a layer those were up to three sorts at what is left of the surface, and one attack on the inhibitor.", "known_errors": "Such calculations failed our test of whether they predict a measured selectivity. A kinetic rule, which we fixed beforehand, turned their energies into a call of growth on one surface, on the other, or with no selectivity. It was right for 22 of 50 published cases (44%), where always saying “no selectivity” is right for 25. Of the 25 selective cases it got 6 and had 3 backwards, and it called 9 of the other 25 selective. Where all the functionals agreed it was right for 19 of 38. On 24 further cases it got 11, as does that same guess. This tests the slabs, the energies and that rule together, and says nothing of any one energy's accuracy. The simpler comparisons of rates that are given here weren't tested themselves, and neither they nor the methods' agreement should be read as a forecast of whether or where a film grows. Each surface is one small, ideal patch, which is taken to stay as it is. A rate is that of the most reactive site that was found, however scarce, so a face with few such sites can seem as reactive as one with many. Steps, grain boundaries, dirt, later reactions, the precursor's decomposition in the gas and the growth of nuclei are left out, so a ratio of first steps' rates isn't a film's selectivity. This method's transition states missed our check against measurements: r²SCAN+rVV10 put 18 of 19, mostly of small molecules on silicon and metals, lower against the gas than experiments do, and was off by 0.38 eV on average (76% of their mean size, or 3.7 decades in a rate at 250 °C), and rev-vdW-DF2 by 0.30 eV (59%). A second check judged r²SCAN+rVV10's mean errors by pass marks that we fixed beforehand. Its measurements are mostly of small molecules, and its desorptions mostly of weakly bound ones, near 200 K. The 55 free-energy barriers to desorption from metals were 22% off, mostly too high, which passes, but is no better than guessing one value for all (rev-vdW-DF2 was 30% off, mostly too low, and misses). Without Au and Ag r²SCAN+rVV10's error is 32%, which would miss. The 31 on bare oxides and graphite were 18% off, which passes (rev-vdW-DF2 was 29% off, and misses). The 20 prefactors of desorption were 1.5 decades off, mostly too high, which only just passes, but is no better than guessing one value for all. The 16 free-energy barriers to a first reaction on metals were 26% off, mostly too low, which misses (rev-vdW-DF2 was 26% off, mostly too low, and misses). The 14 free-energy barriers to a layer's decomposition on metals were 51% off, mostly too high, which misses, and is no better than guessing one value for all (rev-vdW-DF2 was 50% off, and misses). The worst was four times too high, in a perfect layer that left its fragments no free site, and 3 more layers gave no value. The 10 chances that a precursor reacts at a collision were 4.2 decades off, too high in 8, which misses, and is no better than guessing one value for all (rev-vdW-DF2 was 4.0 decades off, too high in 8, and misses). About half of those references are our estimates from the dose that saturates a face, whereas the calculation is for its best site. The 12 chances that H₂ or CH₄ reacts at a collision with a metal were 1.6 decades off, too high in 12, which passes (rev-vdW-DF2 was 1.0 decades off, too high in 10, and passes). The 43 full layers' densities were 27% off, which misses. On metals the outcome was right for 42 of 43 molecules that react on heating, and 18 of 27 that leave whole, which misses. Another 5 of its slowest cases hadn't ended. No rate was checked for a precursor of Mo, Ru or Hf, on a native oxide, or for any precursor on a layer. The SiOCH slab may not be in its lowest form. ", "definitions": "Energies are electronic ones, in eV, with no zero-point term. A binding energy, a top and a reaction energy count from the surface and the molecule apart, and are negative where they lie lower. A reaction's top is its highest saddle, or what stands in for one, and its products may lie higher still. Its barrier is that top above the whole molecule's bound state, as it's given. No barrier was searched between that state and the gas or a path's start, so the desorption barrier is taken as the binding's size. A reaction's values are those of the site where its path was followed, and its product may lie lower at another. A table of the fastest reaction's rates takes each method's own fastest at each temperature. But on a layer each reaction's way in from the gas was followed too, and gives the top where it's the harder step. A layer's loss counts from the intact layer, with any co-reactant apart. It's that of one of the better-held molecules, so a weaker one may go sooner, and the last ones later. A method that has no value for it is given r²SCAN+rVV10's in the fates. Those and the uptakes are a freshly dosed layer's, before any co-reactant. A star marks what is bound to the surface, and ·H a molecule or ligand that has taken up a hydrogen.", "rates": {"about": "Rates are by transition-state theory, from each named method's energies on r²SCAN+rVV10's structures, with a value for each temperature. The spread is the range of the methods' logarithms. rev-vdW-DF2 and optB88-vdW are close kin, so their agreement shows little. Gases are ideal, with their translation, rigid rotation, symmetry number and spin. Calculated vibrations are r²SCAN+rVV10's harmonic ones, of the whole molecule and of the surface's light atoms that it engages. A small imaginary one counts as real, and any under 50 cm⁻¹ is raised to that. Vibrations from the clean face are r²SCAN+rVV10's harmonic ones for the same sort of state without the inhibitor, so they leave out any entropy that crowding takes. Estimated vibrations come from a rule of ours, which turns a gas's rigid motions into soft vibrations and is fitted to calculated ones, so their prefactors are only typical ones. On 919 calculated states, most of them outside that fit, it misses the free energy's thermal part by 12% on average (about 13-fold in a rate at 280 °C), and by far more with bulky ligands, so it's shifted to match a like calculated state where there is one. Every site is taken to cover 0.2 nm², to match the calculated one, to ignore its neighbours and to trap each molecule that strikes it while it's empty. Desorption follows from that by detailed balance. “At once” marks a constant over kT/h, about 10¹³ s⁻¹, where this theory fails and no spread is given. A reaction's rate is how fast an unreacted site is converted for good, if that were its only reaction. A product can fall back until its by-product leaves, or until a further step uses it up, which is assumed to take a second. Only the time that a site spends unreacted is counted, so a rate can exceed that step's. A layer's group that leaves as a molecule counts as lost only once it's in the gas. An H atom that splits off an arriving molecule on a metal is assumed not to return. The rate includes the wait for a molecule, so it can't exceed the collisions, and methods that all reach that limit may still differ on the barrier. Tunnelling, other conformers and a weakly bound molecule's free gliding are left out, so the spread isn't the whole error. These are single steps on an ideal face, and not rates of growth.", "celsius": [150, 250, 350], "pressures_Pa": {"precursor": 10, "inhibitor": 100, "co-reactant": 100}}, "surfaces": {"Cu(111)": {"is": "bare Cu(111)", "work_function_eV": {"r²SCAN+rVV10": 4.93}}, "SiOCH": {"is": "methylated amorphous SiO₂ (a model of SiOCH), with 2.8 Si–CH₃ and 1.4 OH per nm²", "note": "This is one patch of 1.5 nm² of one glass, whose sites differ from each other and from other patches'. It has strained small rings, and hollows about 5 Å deep. Its methyls are all on top, where a real low-k film also has them inside, and often pores.", "slab's_band_edges_from_the_vacuum_eV": {"r²SCAN+rVV10": {"highest_filled": -7.73, "lowest_empty": -1.43}, "HSE06-D3(BJ)": {"highest_filled": -8.57, "lowest_empty": -1.24}}}}, "precursor_on_the_clean_surfaces": {"SiOCH": {"cell": "1.45 nm², 109 atoms before the gas, 1×1 k-points and 540 eV", "whole_molecule": {"held_by": "1 hydrogen bond between its N and the face's H", "shortest_distances_Å": {"its N to the face's H": 2.38}, "bader_charge_of_the_bound_molecule_e": 0.02, "binding_energy_eV": {"r²SCAN+rVV10": -0.51, "rev-vdW-DF2": -0.41, "optB88-vdW": -0.63, "HSE06-D3(BJ)": -0.57, "ωB97M-V": -0.54, "spread": "0.22 eV (43%)"}, "vibrations": "calculated", "desorption": {"log10_prefactor_per_second_at_250_C": 16.9, "log10_rate_constant_per_second": {"r²SCAN+rVV10": [12.1, 13.0, "at once"], "rev-vdW-DF2": ["at once", "at once", "at once"], "optB88-vdW": [10.7, 11.9, 12.7], "HSE06-D3(BJ)": [11.4, 12.5, "at once"], "ωB97M-V": [11.8, 12.8, "at once"]}}}, "fastest_reaction_by_r²SCAN+rVV10_at_250_C": {"equation": "Co(CO)₃(NO) → Co(CO)₂(NO)* + CO", "sort": "loss of its CO to the gas", "lengths_at_its_top_Å": {"Co–C, parting": 2.6, "Co–O, forming": 2.32}, "reaction_energy_with_the_by_product_in_the_gas_eV": {"r²SCAN+rVV10": 1.11, "rev-vdW-DF2": 1.11, "optB88-vdW": 0.93, "HSE06-D3(BJ)": 0.84, "ωB97M-V": 0.64, "spread": "0.47 eV (42%)"}, "desorption_barrier_of_the_by_product_eV": {"r²SCAN+rVV10": 0.38, "rev-vdW-DF2": 0.39, "optB88-vdW": 0.46, "HSE06-D3(BJ)": 0.42, "ωB97M-V": 0.35, "spread": "0.11 eV (29%)"}, "vibrations": "calculated", "log10_prefactor_per_second_at_250_C": 13.4}}}, "inhibitor_on_the_clean_surfaces": {"Cu(111)": {"cell": "0.88 nm², 64 atoms before the gas, 4×4 k-points and 510 eV", "whole_molecule": {"held_by": "no bond or hydrogen bond, going by distances", "shortest_distances_Å": {"its N to the face's Cu": 2.36}, "its_most_stretched_bond": "Si–N, by 4%", "bader_charge_of_the_bound_molecule_e": 0.0, "binding_energy_eV": {"r²SCAN+rVV10": -0.93, "rev-vdW-DF2": -0.66, "optB88-vdW": -0.81, "spread": "0.27 eV (29%)"}, "vibrations": "calculated", "desorption": {"log10_prefactor_per_second_at_250_C": 18.0, "log10_rate_constant_per_second": {"r²SCAN+rVV10": [7.8, 9.7, 11.0], "rev-vdW-DF2": [11.0, 12.4, "at once"], "optB88-vdW": [9.2, 10.9, 12.0], "spread": [3.2, 2.7, null]}}}, "fastest_reaction_by_r²SCAN+rVV10_at_250_C": {"equation": "SiMe₃(NMe₂) → C₅H₁₄NSi* + H*, by C–H scission", "doubts": ["Some of these results are doubtful; see the notes after them."], "sort": "scission of one of its C–H bonds", "lengths_at_its_top_Å": {"C–H, parting": 2.1}, "bader_charge_of_the_gas's_atoms_at_its_end_e": -0.26, "reaction_energy_eV": {"r²SCAN+rVV10": -0.37, "rev-vdW-DF2": -0.09, "optB88-vdW": -0.17, "spread": "0.28 eV (76%)"}, "vibrations": "calculated", "log10_prefactor_per_second_at_250_C": 13.2, "notes_on_the_results": {"doubts": ["By r²SCAN+rVV10 at 250 °C its H could return within a second, so its rate holds only if that H is carried off."]}}, "other_reactions": [{"equation": "SiMe₃(NMe₂) → SiMe₃* + NMe₂*", "r²SCAN+rVV10": {"reaction_energy_eV": -0.45}}]}, "SiOCH": {"cell": "1.45 nm², 109 atoms before the gas, 1×1 k-points and 540 eV", "whole_molecule": {"held_by": "1 hydrogen bond between its N and the face's H", "shortest_distances_Å": {"its N to the face's H": 1.68}, "bader_charge_of_the_bound_molecule_e": 0.08, "binding_energy_eV": {"r²SCAN+rVV10": -0.84, "rev-vdW-DF2": -0.79, "optB88-vdW": -0.98, "HSE06-D3(BJ)": -0.88, "ωB97M-V": -0.82, "spread": "0.19 eV (23%)"}, "vibrations": "calculated", "desorption": {"log10_prefactor_per_second_at_250_C": 18.2, "log10_rate_constant_per_second": {"r²SCAN+rVV10": [9.3, 11.0, 12.2], "rev-vdW-DF2": [9.9, 11.5, 12.6], "optB88-vdW": [7.6, 9.7, 11.0], "HSE06-D3(BJ)": [8.8, 10.6, 11.8], "ωB97M-V": [9.5, 11.2, 12.3], "spread": [2.3, 1.8, 1.6]}}}, "fastest_reaction_by_r²SCAN+rVV10_at_250_C": {"equation": "O–H* + SiMe₃(NMe₂) → O–SiMe₃* + HNMe₂", "sort": "exchange of its NMe₂ with the face's O–H", "lengths_at_its_top_Å": {"O–H, parting": 1.65, "H–N, forming": 1.05, "Si–O, forming": 2.31}, "reaction_energy_with_the_by_product_in_the_gas_eV": {"r²SCAN+rVV10": -1.0, "rev-vdW-DF2": -0.93, "optB88-vdW": -1.06, "HSE06-D3(BJ)": -1.07, "ωB97M-V": -1.02, "spread": "0.14 eV (14%)"}, "desorption_barrier_of_the_by_product_eV": {"r²SCAN+rVV10": 0.41, "rev-vdW-DF2": 0.4, "optB88-vdW": 0.57, "HSE06-D3(BJ)": 0.46, "ωB97M-V": 0.45, "spread": "0.17 eV (41%)"}, "vibrations": "calculated", "log10_prefactor_per_second_at_250_C": 11.9}}}, "inhibitor_layers": {"Cu(111)": {"form": "a layer of SiC₅H₁₄N from SiMe₃(NMe₂), held by C–Cu bonds (SiMe₃(NMe₂) → SiC₅H₁₄N* + ½ H₂)", "height_Å": 6.2, "bonds_to_the_face": {"C–Cu": {"for_each_molecule": 1.5, "mean_Å": 2.17}, "N–Cu": {"for_each_molecule": 0.2, "mean_Å": 2.19}}, "share_of_the_face_hidden_from_above": 0.98, "widest_opening_from_above_Å": 0.5, "widest_opening_with_one_missing_Å": 5.2, "energy_of_adding_the_first_eV": {"r²SCAN+rVV10": -0.1, "rev-vdW-DF2": 0.21, "optB88-vdW": 0.15, "spread": "0.31 eV (310%)"}, "notes_on_the_results": {"doubts": ["By r²SCAN+rVV10 this form wouldn't be taken up in 100 s at 100 Pa and then stay for a second, between 100 and 300 °C, so the layer may not form.", "At 200 °C, with the inhibitor at 100 Pa and what it gives off at 0.1 Pa, this layer's free energy is about 2.2 eV a cell above that of the clean face, by r²SCAN+rVV10 and a lone molecule's thermal terms. So it would fill only with more of the inhibitor, or less of that gas."]}}, "SiOCH": {"form": "a layer of SiC₃H₉ from SiMe₃(NMe₂), held by Si–O bonds, in place of some of the face's H (SiMe₃(NMe₂) + H* → SiC₃H₉* + C₂H₇N)", "doubts": ["Some of these results are doubtful; see the notes after them."], "molecules_in_the_cell": 1, "molecules_per_nm2": 0.7, "height_Å": 3.1, "bonds_to_the_face": {"Si–O": {"for_each_molecule": 1.0, "mean_Å": 1.65}}, "share_of_the_face_hidden_from_above": 0.2, "widest_opening_from_above_Å": 10.4, "face's_protons_left_in_the_cell": {"O–H": 1}, "energy_of_adding_the_first_eV": {"r²SCAN+rVV10": -1.0, "rev-vdW-DF2": -0.94, "optB88-vdW": -1.09, "HSE06-D3(BJ)": -1.1, "ωB97M-V": -1.03, "spread": "0.16 eV (16%)"}, "loss_by_H₂": {"equation": "C₃H₉Si* + H₂ → C₃H₁₀Si + H*", "reaction_energy_with_the_by_product_in_the_gas_eV": {"r²SCAN+rVV10": 1.37, "rev-vdW-DF2": 1.31, "optB88-vdW": 1.5, "HSE06-D3(BJ)": 1.38, "ωB97M-V": 1.38, "spread": "0.19 eV (14%)"}, "vibrations": "calculated", "log10_rate_per_molecule_per_second": {"r²SCAN+rVV10": [-27.3, -21.4, -17.4], "rev-vdW-DF2": [-26.5, -20.7, -16.8], "optB88-vdW": [-27.1, -21.2, -17.2], "HSE06-D3(BJ)": [-27.5, -21.5, -17.5], "ωB97M-V": [-28.8, -22.6, -18.4], "spread": [2.3, 1.9, 1.6]}}, "notes_on_the_results": {"doubts": ["The layer that we call full hides 20% of the face, not counting the face's own groups, and has an opening 10.4 Å wide. One more molecule can be added, and only our criterion on its energy stops the layer there."]}}}, "precursor_on_a_full_layer": {"Cu(111)": "It wasn't calculated, since this layer isn't shown to stay at any of these temperatures, by any of the methods.", "SiOCH": {"cell": "1.45 nm², with 121 atoms in the slab and its layer, 1×1 k-points and a cutoff of 540 eV", "not_searched": ["No attack on the inhibitor was searched, since none of the usual sorts suits it and this precursor."], "whole_molecule": {"held_by": "no bond or hydrogen bond, going by distances", "shortest_distances_Å": {"its O to the face's O": 2.82}, "height_of_its_Co_above_the_undisturbed_layer's_highest_heavy_atom_Å": -2.8, "bader_charge_of_the_bound_molecule_e": -0.01, "binding_energy_eV": {"r²SCAN+rVV10": -0.55, "rev-vdW-DF2": -0.41, "optB88-vdW": -0.73, "HSE06-D3(BJ)": -0.57, "ωB97M-V": -0.58, "spread": "0.32 eV (58%)"}, "vibrations": "estimated", "desorption": {"log10_prefactor_per_second_at_250_C": 16.8, "log10_rate_constant_per_second": {"r²SCAN+rVV10": [11.5, 12.5, "at once"], "rev-vdW-DF2": ["at once", "at once", "at once"], "optB88-vdW": [9.4, 10.8, 11.7], "HSE06-D3(BJ)": [11.2, 12.3, 13.0], "ωB97M-V": [11.1, 12.2, 12.9]}}}}}, "precursor_on_a_layer_with_one_molecule_missing": {"Cu(111)": "It wasn't calculated, since this layer isn't shown to stay at any of these temperatures, by any of the methods.", "SiOCH": "The cell holds one molecule, so this is the clean surface."}, "comparison": {"about": "These are calculated steps on ideal slabs, and no forecast of whether or where a film grows, even where the methods agree. A rule that we built on such steps called 22 of 50 published cases of selective deposition rightly (44%), where always saying “no selectivity” gets 25. What follows comes from the same states as the rates above. The precursor's uptake is how often an empty site gains it for at least a second. Where the bound molecule stays that long, every collision is assumed to count, less any that a calculated saddle before that state turns back. Otherwise it's the collisions times the chance of its likeliest reaction that leaves its central atom there. It has a range where a product can fall back or carry that atom off, or where the whole molecule, if it ignored its neighbours, would fill most sites but leaves within a second, as the further step that uses that state up takes a second or no time. Where r²SCAN+rVV10 has a by-product leave within that second, its calculated exit is the further step, and gives no range. By our own criterion the inhibitor stays where a lone molecule takes the layer's form within 100 s at 100 Pa, and then can't return to the gas within a second. A form that loses an H to a metal, or an acidic one to a bare metallic nitride's N or a metal's adsorbed O (whose hop to the metal is assumed), stays instead unless it's over 0.2 eV uphill in free energy, with that H adsorbed or gone as H₂ at 0.1 Pa, and always where we lack the H's energy. The layer is then taken to be complete, unless heat removes one of its molecules, or takes one over the top of a scission on a metal (other than a β hydrogen's), within a second, which may only thin it, and the precursor then has no rate. Nor has it where a form that wouldn't last crosses such a top, or loses one of two fragments other than H, sooner than it returns to the gas. Otherwise, where no form stays the surface is taken to be clean, though a few molecules may still break there, and where only another form does, whose layer wasn't calculated, the precursor has no rate. A layer is full by our own cut-off on what a further molecule gains, and a missing molecule's site is as it was before the inhibitor came. Further bonds, cross-links and reactions of a molecule's leftover ligands are left out, and only a few sorts of loss were searched. A form that has given off a by-product is assumed not to return, though on a hydroxylated oxide it might, by taking a neighbouring OH's proton.", "the_inhibitor's_fate": {"Cu(111)": {"r²SCAN+rVV10": ["doesn't stay", "doesn't stay", "doesn't stay"], "rev-vdW-DF2": ["doesn't stay", "doesn't stay", "doesn't stay"], "optB88-vdW": ["doesn't stay", "doesn't stay", "doesn't stay"]}, "SiOCH": {"note": "These leave out its decomposition, which has no calculated rate.", "r²SCAN+rVV10": ["stays", "stays", "stays"], "rev-vdW-DF2": ["stays", "stays", "stays"], "optB88-vdW": ["stays", "stays", "stays"], "HSE06-D3(BJ)": ["stays", "stays", "stays"], "ωB97M-V": ["stays", "stays", "stays"]}}, "log10_of_the_precursor's_uptake_on_Cu(111)_over_that_on_SiOCH": {"without the inhibitor": {"r²SCAN+rVV10": [16.6, "12.8 to 14.1", "10.1 to 12.4"], "rev-vdW-DF2": ["12.8 to 16.5", "7.8 to 13.4", "4.4 to 11.2"], "optB88-vdW": ["10.3 to 13.8", "5.8 to 11.3", "2.7 to 9.4"], "spread": [6.3, 7.0, 7.4]}}, "at_250_C": {"the inhibitor": "By r²SCAN+rVV10, on Cu(111) the inhibitor doesn't stay, and on SiOCH it stays. On SiOCH one more molecule would still lower the free energy, by about 0.4 eV, so a real layer may be denser, and may block better. On SiOCH the layer that we call full hides only 20% of the face, not counting any groups of the face's own. On SiOCH no rate is given for the layer's loss by heat.", "without the inhibitor": "By r²SCAN+rVV10, on Cu(111) the precursor is taken up by reacting (Co(CO)₃(NO) → O* + C₃CoNO₃*), at about 10^3 s⁻¹, or at about 10^4 s⁻¹ if the product of another path (Co(CO)₃(NO) → Co(CO)₂(NO)* + CO*), which can fall back, is used up at once. On SiOCH the precursor is taken up by reacting (Co(CO)₃(NO) → Co(CO)₂(NO)* + CO), at about 10^-10 s⁻¹. Its calculated uptake is at least tenfold faster on Cu(111) by all 3 methods."}}, "run_times": {"about": "Measured hours of all the calculations that this pair draws on, most of which other records share. A card is a GPU.", "programs": ["dft", "dft", "PET-MAD-S 1.6.0", "dft-python", "simple-dftd3 1.7"], "r²SCAN+rVV10": {"core_hours": 1059.25}, "rev-vdW-DF2": {"core_hours": 76.85}, "optB88-vdW": {"core_hours": 72.96}, "HSE06-D3(BJ)": {"core_hours": 27.82, "card_hours": 0.09}, "ωB97M-V": {"core_hours": 138.8, "card_hours": 0.18}, "searches, and other runs": {"core_hours": 361.28, "card_hours": 0.13}}}